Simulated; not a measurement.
{"material": "amorphous SiO₂/largely crystalline HfO₂ with an oxide layer of 75% Sn and 25% La", "family": "dipole layers between amorphous silica and largely crystalline hafnia", "design": {"dopant": "Sn", "codopant": "La", "share": 25}, "added_cations_1e14_per_cm2": {"La": 1.81, "Sn": 5.44}, "method": "Learned potentials made this structure. NEP89 quenched the two films, and PET-MAD relaxed them, and then, with every mass set to 25 u, melted the middle of the stack at 5000 K, held it at 3200 K for 4.5 ps, cooled it to 1400 K in 9 ps and then to 100 K, and relaxed it. r²SCAN at 500 eV (PAW, Γ point, dipole correction) then relaxed it for up to 12 steps, towards 0.12 eV/Å. Atoms tagged 0 stayed where the potentials put them, and those tagged 2 moved as one body. The undoped stacks' and crystalline oxides' values were calculated beforehand in the DFT code, with the same PAW files. A threshold shift is the vacuum step of a blank, which is the same stack with a layer of HfO₂, less this stack's.", "check_against_measurements": "This method missed its check: for six elements, differences between mean shifts were 0.32 V off, where 0.25 was allowed and predicting no change gives 0.44. That supports a large change's direction, and not its size. The other quantities are unchecked. No measured shift was compared for Sn.", "limits": "There is no silicon channel, gate metal or fixed charge, and the layer was put at the interface by hand. The potentials have no explicit long-range electrostatics. PET-MAD's energies favour large dipoles more than r²SCAN's do, so it probably exaggerates differences between layers. The slab's free faces can set its gap. The melt's height is fixed by an assumed volume for each oxide, which the added thickness mostly repeats.", "note": "This is one small glass. Its step scatters from glass to glass by 0.6 to 1.2 V, depending on the layer, so only the mean of many is a prediction. A state's shares are as the DFT code divides it among the atoms, and another division would give other shares.", "zero_of_the_shifts": "The blank only adds HfO₂ to HfO₂, which should shift nothing, yet its vacuum step lies 0.26 ± 0.05 V from that of the stack with no layer, for an unknown cause. So the zero of these shifts is unsure by about that much, and those from the blank were mostly more negative than the measured ones. This layer's mean shift is negative from the blank and positive from the stack with no layer, so the calculation doesn't show which way it moves a threshold.", "threshold_shift_of_all_cells_V": {"mean": -0.218, "standard_error": 0.074, "cells": 124, "mean_from_the_stack_with_no_layer": 0.048}, "r2SCAN": {"vacuum_step_hafnia_less_silica_eV": -1.365, "slab_gap_eV": 3.796, "highest_filled_state_shares": {"O": 0.95, "Si": 0.0, "Hf": 0.03, "Sn": 0.01, "La": 0.0}, "lowest_empty_state_shares": {"O": 0.6, "Si": 0.03, "Hf": 0.06, "Sn": 0.29, "La": 0.01}, "threshold_shift_V": -0.058, "largest_force_left_eV_per_angstrom": 0.118, "dopants": {"La": {"effective_coordination_number": 5.94, "oxygen_bond_angstrom": 2.445, "share_of_its_oxygens_on_Si": 0.5, "share_of_its_oxygens_on_Hf": 0.33}, "Sn": {"effective_coordination_number": 5.13, "oxygen_bond_angstrom": 2.024, "share_of_its_oxygens_on_Si": 0.4, "share_of_its_oxygens_on_Hf": 0.56}}, "Si_O_Si_bridges": 39, "oxygens_on_one_Si": 18, "O_O_bonds": 0}, "structure_from_the_learned_potentials": {"cell_angstrom": [10.5, 10.5, 29.0], "elements": "O O Si O O O O O O Si Si O Si Si Si O O O Si O O O Si O O O Si Si O O Si O O O Si O Si O O Si O O O O O Si O Si O Si Si O O Si Si Si O O O O O Si O O O O Si Si O O O O Hf Hf O Hf O O Hf O Hf O O Hf Hf O Hf O Hf O O O O O O Hf O O O O O Hf O Hf O O Hf Hf O O Hf O O O O O O O O O Hf O O O O Hf O O Hf Hf Hf O O Hf O Hf Hf O O O O O Hf O O Sn O O Sn La Sn La O O O Sn O O O O O Sn O Sn O O O", "tags": "10000100011111010100010000011110100100011101110110011100100100010010101011121212111122212122221111112211112121212221212212112212111122222222112211111111111111111111111", "positions_angstrom": [[5.145, 4.142, 10.083], [2.27, 1.735, 8.326], [4.449, 5.534, 6.128], [8.019, 7.15, 5.136], [8.524, 3.012, 6.36], [0.68, 4.552, 10.323], [5.318, 6.712, 5.388], [0.569, 9.319, 8.576], [6.514, 10.289, 7.626], [2.918, 0.77, 9.488], [10.414, 8.558, 15.079], [5.944, 8.727, 9.809], [6.242, 1.14, 12.747], [0.994, 1.16, 11.763], [6.81, 8.898, 8.444], [9.864, 1.491, 16.194], [5.598, 1.404, 5.763], [8.334, 9.058, 9.034], [6.651, 0.181, 6.028], [6.735, 7.722, 7.334], [9.37, 0.597, 7.78], [4.772, 8.164, 17.931], [8.494, 4.187, 7.473], [1.124, 5.967, 8.251], [9.398, 8.479, 6.827], [2.342, 7.92, 7.105], [1.857, 1.486, 6.738], [10.009, 3.442, 10.114], [4.206, 1.548, 10.114], [4.663, 8.744, 15.222], [8.426, 6.845, 11.091], [7.057, 4.287, 8.173], [3.809, 3.515, 12.079], [2.818, 5.676, 6.034], [5.484, 4.293, 8.518], [6.619, 5.606, 20.269], [4.62, 2.615, 6.261], [8.17, 0.663, 5.591], [8.886, 5.684, 7.057], [6.448, 8.939, 11.37], [8.863, 3.773, 11.23], [7.946, 8.336, 11.55], [1.88, 10.378, 6.506], [5.707, 6.45, 14.162], [0.168, 2.06, 10.67], [0.696, 6.093, 9.826], [4.791, 5.529, 7.724], [4.784, 7.741, 13.882], [8.603, 10.386, 18.041], [1.972, 9.331, 7.74], [1.638, 6.504, 6.785], [7.091, 6.115, 10.569], [7.463, 1.206, 13.758], [4.712, 2.813, 10.959], [9.27, 1.555, 6.456], [6.573, 7.714, 5.714], [1.716, 6.891, 10.82], [0.367, 1.914, 6.179], [4.869, 4.063, 5.529], [6.124, 2.502, 11.769], [4.868, 2.918, 7.862], [9.285, 6.987, 6.174], [3.149, 9.836, 8.732], [8.742, 6.125, 12.539], [9.59, 3.572, 8.501], [6.321, 9.27, 5.241], [4.93, 9.324, 16.71], [9.541, 9.507, 8.083], [2.032, 0.4, 10.784], [3.066, 2.214, 5.941], [5.398, 8.364, 12.491], [0.346, 6.641, 5.783], [4.744, 4.101, 19.738], [8.344, 4.171, 19.697], [10.111, 0.407, 20.148], [3.124, 0.69, 22.327], [6.505, 0.419, 19.932], [8.374, 9.782, 21.848], [4.797, 9.609, 19.759], [6.623, 7.377, 23.861], [0.734, 1.034, 14.626], [6.379, 10.068, 16.842], [10.036, 7.721, 16.483], [6.623, 1.652, 18.205], [10.124, 5.938, 22.338], [3.12, 4.563, 23.812], [8.377, 3.273, 23.434], [3.044, 3.145, 19.918], [4.875, 8.524, 23.432], [8.456, 7.819, 18.486], [1.375, 7.054, 22.046], [4.873, 1.808, 22.041], [4.874, 7.056, 22.043], [3.122, 9.814, 23.795], [1.355, 0.405, 18.147], [8.469, 9.42, 19.805], [10.181, 3.133, 19.891], [8.944, 9.279, 14.922], [10.298, 8.418, 19.963], [6.522, 8.404, 19.916], [10.122, 7.376, 23.861], [3.124, 5.937, 22.338], [3.249, 8.32, 20.083], [1.363, 4.199, 19.687], [4.016, 10.418, 17.561], [1.513, 5.675, 18.227], [6.623, 5.94, 22.335], [8.09, 8.842, 16.633], [10.128, 2.123, 23.855], [8.419, 2.506, 18.384], [8.374, 8.527, 23.433], [3.197, 0.362, 20.19], [8.379, 4.532, 21.855], [1.378, 1.807, 22.036], [1.37, 9.779, 21.848], [6.836, 2.533, 16.348], [6.626, 9.819, 23.804], [7.901, 5.244, 18.068], [4.88, 9.78, 21.849], [10.129, 4.566, 23.812], [1.509, 9.622, 19.734], [3.124, 2.12, 23.861], [6.502, 3.1, 19.715], [7.893, 4.196, 14.228], [4.87, 4.53, 21.856], [4.874, 3.273, 23.436], [3.278, 7.272, 13.559], [6.625, 4.566, 23.806], [3.156, 6.88, 18.663], [6.616, 6.807, 18.621], [10.426, 7.038, 18.459], [4.84, 5.561, 18.201], [8.373, 7.056, 22.044], [10.126, 0.688, 22.328], [6.624, 2.126, 23.857], [1.374, 8.523, 23.433], [6.624, 0.691, 22.329], [3.127, 7.374, 23.864], [10.124, 9.817, 23.803], [8.376, 1.807, 22.041], [0.164, 0.257, 12.789], [10.05, 5.678, 20.038], [1.377, 3.272, 23.434], [1.374, 4.528, 21.853], [1.012, 4.918, 13.255], [2.896, 1.695, 17.604], [9.994, 2.672, 13.996], [9.71, 6.746, 10.072], [9.624, 4.391, 13.03], [6.349, 5.028, 12.355], [10.189, 1.592, 18.342], [6.144, 4.9, 15.988], [3.166, 5.664, 20.235], [4.794, 1.02, 13.467], [0.28, 7.628, 13.838], [3.583, 2.543, 13.881], [1.613, 8.17, 18.235], [4.608, 3.917, 14.765], [2.528, 1.758, 15.522], [1.027, 9.7, 15.308], [1.316, 2.932, 17.941], [8.329, 2.329, 15.096], [6.504, 0.014, 11.636], [1.613, 6.713, 12.786], [6.846, 7.294, 16.59], [4.695, 2.546, 18.026], [1.867, 1.921, 12.994]]}, "structure_after_r2SCAN": {"cell_angstrom": [10.5, 10.5, 29.0], "elements": "O O Si O O O O O O Si Si O Si Si Si O O O Si O O O Si O O O Si Si O O Si O O O Si O Si O O Si O O O O O Si O Si O Si Si O O Si Si Si O O O O O Si O O O O Si Si O O O O Hf Hf O Hf O O Hf O Hf O O Hf Hf O Hf O Hf O O O O O O Hf O O O O O Hf O Hf O O Hf Hf O O Hf O O O O O O O O O Hf O O O O Hf O O Hf Hf Hf O O Hf O Hf Hf O O O O O Hf O O Sn O O Sn La Sn La O O O Sn O O O O O Sn O Sn O O O", "tags": "10000100011111010100010000011110100100011101110110011100100100010010101011121212111122212122221111112211112121212221212212112212111122222222112211111111111111111111111", "positions_angstrom": [[5.107, 4.163, 10.069], [2.27, 1.735, 8.326], [4.449, 5.534, 6.128], [8.019, 7.15, 5.136], [8.524, 3.012, 6.36], [0.572, 4.617, 10.365], [5.318, 6.712, 5.388], [0.569, 9.319, 8.576], [6.514, 10.289, 7.626], [2.902, 0.761, 9.481], [10.298, 8.542, 14.788], [5.886, 8.698, 9.744], [6.186, 1.144, 12.652], [0.956, 1.151, 11.699], [6.81, 8.898, 8.444], [9.762, 1.37, 15.992], [5.598, 1.404, 5.763], [8.328, 9.068, 9.038], [6.651, 0.181, 6.028], [6.735, 7.722, 7.334], [9.37, 0.597, 7.78], [4.649, 8.1, 17.627], [8.494, 4.187, 7.473], [1.124, 5.967, 8.251], [9.398, 8.479, 6.827], [2.342, 7.92, 7.105], [1.857, 1.486, 6.738], [9.968, 3.446, 10.1], [4.177, 1.552, 10.1], [4.57, 8.744, 14.972], [8.444, 6.932, 11.017], [7.057, 4.287, 8.173], [3.736, 3.517, 12.038], [2.818, 5.676, 6.034], [5.484, 4.293, 8.518], [6.473, 5.545, 19.92], [4.62, 2.615, 6.261], [8.17, 0.663, 5.591], [8.886, 5.684, 7.057], [6.348, 8.933, 11.299], [8.792, 3.72, 11.193], [7.847, 8.357, 11.546], [1.88, 10.378, 6.506], [5.699, 6.416, 13.923], [0.179, 2.086, 10.609], [0.693, 6.135, 9.805], [4.791, 5.529, 7.724], [4.713, 7.671, 13.712], [8.379, 10.407, 17.743], [1.972, 9.331, 7.74], [1.638, 6.504, 6.785], [7.171, 6.171, 10.391], [7.488, 1.14, 13.554], [4.649, 2.828, 10.934], [9.27, 1.555, 6.456], [6.573, 7.714, 5.714], [1.794, 6.867, 10.747], [0.367, 1.914, 6.179], [4.869, 4.063, 5.529], [6.078, 2.514, 11.7], [4.868, 2.918, 7.862], [9.285, 6.987, 6.174], [3.149, 9.836, 8.732], [8.74, 6.122, 12.418], [9.59, 3.572, 8.501], [6.321, 9.27, 5.241], [4.784, 9.31, 16.462], [9.541, 9.507, 8.083], [1.996, 0.369, 10.749], [3.066, 2.214, 5.941], [5.227, 8.328, 12.312], [0.346, 6.641, 5.783], [4.679, 4.033, 19.383], [8.234, 4.141, 19.372], [9.951, 0.352, 19.82], [2.986, 0.619, 21.98], [6.381, 0.357, 19.642], [8.235, 9.71, 21.501], [4.662, 9.56, 19.425], [6.484, 7.306, 23.514], [0.706, 0.986, 14.531], [6.225, 10.052, 16.585], [9.881, 7.646, 16.141], [6.578, 1.575, 17.892], [9.985, 5.866, 21.991], [2.981, 4.492, 23.465], [8.238, 3.202, 23.087], [2.917, 3.048, 19.401], [4.736, 8.453, 23.085], [8.318, 7.82, 18.148], [1.236, 6.982, 21.699], [4.734, 1.737, 21.694], [4.736, 6.985, 21.696], [2.983, 9.743, 23.448], [1.242, 0.385, 17.895], [8.313, 9.388, 19.476], [10.048, 3.088, 19.644], [8.838, 9.271, 14.628], [10.16, 8.372, 19.602], [6.389, 8.349, 19.604], [9.984, 7.305, 23.514], [2.985, 5.866, 21.991], [3.114, 8.251, 19.733], [1.204, 4.178, 19.338], [3.876, 10.356, 17.364], [1.365, 5.624, 17.873], [6.484, 5.869, 21.988], [7.941, 8.836, 16.312], [9.989, 2.052, 23.508], [8.339, 2.528, 18.028], [8.235, 8.456, 23.086], [3.065, 0.321, 19.858], [8.24, 4.461, 21.508], [1.239, 1.736, 21.689], [1.231, 9.708, 21.501], [6.732, 2.463, 16.044], [6.488, 9.748, 23.457], [7.833, 5.258, 17.753], [4.741, 9.709, 21.502], [9.99, 4.494, 23.465], [1.379, 9.525, 19.392], [2.985, 2.049, 23.514], [6.435, 3.048, 19.416], [7.857, 4.17, 14.066], [4.731, 4.458, 21.508], [4.735, 3.202, 23.089], [3.214, 7.13, 13.556], [6.486, 4.495, 23.459], [3.017, 6.804, 18.317], [6.495, 6.794, 18.305], [10.274, 6.988, 18.104], [4.739, 5.504, 17.882], [8.234, 6.985, 21.697], [9.987, 0.617, 21.981], [6.485, 2.055, 23.51], [1.236, 8.452, 23.086], [6.485, 0.62, 21.982], [2.988, 7.302, 23.517], [9.985, 9.746, 23.456], [8.237, 1.736, 21.694], [0.093, 0.258, 12.698], [9.932, 5.633, 19.702], [1.238, 3.201, 23.087], [1.236, 4.457, 21.506], [0.969, 4.921, 13.269], [2.798, 1.715, 17.543], [9.996, 2.684, 13.896], [9.763, 6.893, 10.047], [9.609, 4.392, 12.947], [6.42, 5.035, 12.138], [10.078, 1.569, 18.091], [6.089, 4.857, 15.749], [3.014, 5.561, 19.878], [4.786, 1.085, 13.458], [0.196, 7.698, 13.496], [3.503, 2.556, 13.841], [1.477, 8.102, 17.883], [4.353, 4.005, 14.75], [2.471, 1.701, 15.437], [0.938, 9.621, 15.133], [1.114, 2.911, 17.638], [8.298, 2.284, 14.892], [6.348, 0.009, 11.536], [1.59, 6.662, 12.687], [6.715, 7.291, 16.278], [4.675, 2.479, 17.75], [1.833, 1.895, 12.914]]}, "run_times": ["melt and quench of 2 cells with the learned potential PET-MAD, 64 runs (167 atoms): 2,199 to 6,487 s each on 4 vCPUs (AMD EPYC, Intel Xeon).", "r²SCAN relaxation, 127 runs (167 atoms): 126 to 1,233 s each on 16 vCPUs (AMD EPYC, Intel Xeon).", "HSE06 single point, 4 runs (167 atoms): 661 to 1,401 s each on 16 vCPUs (AMD EPYC, Intel Xeon)."]}